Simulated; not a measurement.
{"material": "amorphous Al₀.₈Hf₀.₂O₁.₆ on Si", "family": "amorphous insulators on silicon, germanium and other cubic channels", "design": {"channel": "Si", "host": "Al", "guest": "Hf", "share": 0.2, "nitrogen": 0}, "what": "one cell of amorphous Al₀.₈Hf₀.₂O₁.₆", "formula": "Al36Hf9O72", "method": "Quenched from the melt with the learned potential PET-MAD, which also gave the vibrations, and relaxed with its cell in r²SCAN (our DFT code). The gap with vibrations is from one snapshot, so its difference from the gap at rest is noisy. A gap is at Γ. It passes over one filled level for every 20 anions, and up to as many empty ones that are spread over fewer than ten atoms. Our DFT code is version 0.2.0, and VASP is version 6.6.1, in our patched build r10. PET-MAD gives forces in two ways, as the gradient of its energy and by a quicker direct prediction, which needn't agree with it. This cell was quenched with the gradient, and the glasses in the method's own check against measurements with the direct forces. The optical permittivity is from r²SCAN in VASP.", "check_against_measurements": {"summary": "This method failed its check, against internal photoemission from one group on 12 channels and photoemission from seven groups on silicon. Between channels, a change in the insulator's conduction edge over the channel's valence edge was 0.68 eV off (root mean square), where 0.5 was allowed and predicting no change gives 0.70. A change of insulator was 0.69 eV off for electrons, against 0.64, and 0.87 for holes, against 0.92. Without silica, both were about twice as far off as predicting no change. Against internal photoemission, the conduction edges of insulators other than silica lay 0.5 eV too low on silicon, on average, and 0.5 eV too high on germanium. Barriers for holes were 0.7 eV too high on average, and Al₂O₃'s and HfO₂'s on silicon 0.9 to 2.3 eV too high. Nine of the alloy channels weren't compared, SiGe among them. The channel's gap, which the barrier for electrons subtracts, is unchecked, as are the density, the permittivity and the bonds.", "properties": {}}, "caveats": ["By our own rule, a cell is partly crystallised if its cations' strongest Bragg peak is over half a perfect crystal's. Glassy ones have 0.15 to 0.4 of it, and some lie between.", "The hybrid's gaps of these glasses can miss those of real films by about 2 eV either way. Silica's is 9.9 eV against a measured 8.9 (Afanas'ev and Stesmans, 2000)."], "quench_ps": 14.1, "partly_crystallised": false, "density_g_cm3": 4.592, "optical_permittivity_zz": 3.061, "gap_ev": {"r2scan": 4.687, "hse06": 5.753, "dielectric_dependent_pbe0": 7.261, "dielectric_dependent_pbe0_with_vibrations": 7.062}, "cations": {"Al": {"anions_around": 4.528, "median_bond_angstrom": 1.801}, "Hf": {"anions_around": 6.778, "median_bond_angstrom": 2.123}}, "largest_force_left_ev_angstrom": 0.031, "structure_from_learned_potential": {"lattice_angstrom": [[11.071, 0.0, 0.0], [0.0, 11.071, 0.0], [0.0, 0.0, 11.071]], "sites_fractional": [["Al", 0.9625, 0.3036, 0.3034], ["O", 0.4689, 0.6116, 0.0557], ["Al", 0.5945, 0.3749, 0.1277], ["O", 0.0707, 0.0315, 0.4088], ["O", 0.7417, 0.3747, 0.6217], ["O", 0.8263, 0.9992, 0.4726], ["O", 0.2128, 0.5948, 0.9681], ["Al", 0.8835, 0.0529, 0.1025], ["O", 0.4982, 0.3669, 0.7268], ["Al", 0.2186, 0.6238, 0.2712], ["O", 0.4551, 0.5664, 0.4129], ["O", 0.895, 0.3926, 0.1912], ["O", 0.7275, 0.7661, 0.603], ["O", 0.8933, 0.9578, 0.9657], ["Al", 0.1143, 0.893, 0.6803], ["O", 0.0543, 0.5349, 0.818], ["O", 0.9055, 0.1285, 0.255], ["O", 0.6256, 0.158, 0.8773], ["O", 0.2231, 0.6165, 0.4336], ["O", 0.4668, 0.8956, 0.0083], ["O", 0.7078, 0.7595, 0.9705], ["O", 0.0267, 0.4171, 0.4027], ["O", 0.85, 0.1889, 0.0279], ["O", 0.3383, 0.7169, 0.2227], ["O", 0.09, 0.213, 0.804], ["Al", 0.4369, 0.405, 0.3889], ["Hf", 0.1748, 0.219, 0.9762], ["O", 0.2376, 0.9861, 0.2618], ["Al", 0.6197, 0.0688, 0.2157], ["Al", 0.6089, 0.0626, 0.7613], ["Hf", 0.3656, 0.8875, 0.1694], ["O", 0.5075, 0.9646, 0.2656], ["Al", 0.3592, 0.9612, 0.8998], ["O", 0.9895, 0.9224, 0.1847], ["O", 0.0006, 0.3736, 0.6338], ["O", 0.8997, 0.7669, 0.8027], ["Al", 0.7311, 0.8158, 0.1174], ["Al", 0.8267, 0.5385, 0.165], ["O", 0.738, 0.9757, 0.1521], ["O", 0.0759, 0.6898, 0.2881], ["O", 0.0529, 0.357, 0.9823], ["Al", 0.5417, 0.7479, 0.9892], ["Al", 0.3353, 0.3884, 0.7395], ["O", 0.2607, 0.5106, 0.6619], ["Al", 0.877, 0.4135, 0.5129], ["O", 0.0379, 0.5919, 0.5669], ["O", 0.0732, 0.9479, 0.8288], ["O", 0.1277, 0.8372, 0.5112], ["Al", 0.5392, 0.1225, 0.481], ["O", 0.4763, 0.9722, 0.7675], ["Al", 0.7712, 0.6912, 0.4605], ["O", 0.8428, 0.5781, 0.7041], ["O", 0.0434, 0.7354, 0.0448], ["Al", 0.0223, 0.3611, 0.8003], ["Al", 0.5383, 0.8672, 0.3968], ["Al", 0.9723, 0.9256, 0.4834], ["Al", 0.98, 0.7645, 0.1914], ["Al", 0.2136, 0.1497, 0.723], ["Al", 0.8888, 0.3575, 0.0193], ["O", 0.7421, 0.9661, 0.7402], ["O", 0.8323, 0.708, 0.1902], ["Al", 0.0789, 0.0692, 0.2491], ["Al", 0.9024, 0.9303, 0.8021], ["Al", 0.7339, 0.9265, 0.5832], ["O", 0.6534, 0.1271, 0.3605], ["O", 0.4731, 0.4216, 0.2317], ["O", 0.5243, 0.3048, 0.474], ["O", 0.3993, 0.5331, 0.8447], ["O", 0.2215, 0.4918, 0.1888], ["O", 0.6038, 0.1534, 0.6272], ["O", 0.8074, 0.5413, 0.4432], ["O", 0.2106, 0.0162, 0.6336], ["O", 0.1196, 0.74, 0.7263], ["O", 0.915, 0.7765, 0.4373], ["O", 0.2815, 0.3688, 0.3957], ["O", 0.7207, 0.3706, 0.0246], ["O", 0.5499, 0.7402, 0.8217], ["Al", 0.6977, 0.215, 0.9966], ["O", 0.9599, 0.9335, 0.6436], ["Hf", 0.0767, 0.9131, 0.0012], ["Hf", 0.5296, 0.6174, 0.2392], ["Hf", 0.1487, 0.4304, 0.5357], ["O", 0.3163, 0.8191, 0.8289], ["O", 0.2574, 0.2827, 0.6434], ["Hf", 0.2534, 0.9781, 0.4494], ["Hf", 0.3353, 0.4647, 0.0273], ["O", 0.3834, 0.8287, 0.4284], ["O", 0.6315, 0.7373, 0.3779], ["O", 0.2543, 0.9321, 0.031], ["O", 0.1061, 0.2349, 0.267], ["O", 0.8577, 0.2739, 0.428], ["O", 0.5823, 0.7716, 0.1562], ["O", 0.0744, 0.0909, 0.0766], ["O", 0.5898, 0.9553, 0.5162], ["O", 0.3846, 0.7132, 0.6379], ["Al", 0.3625, 0.6756, 0.4886], ["Al", 0.5974, 0.3125, 0.615], ["O", 0.9054, 0.5365, 0.025], ["O", 0.3876, 0.0887, 0.4576], ["Hf", 0.7304, 0.7032, 0.7879], ["O", 0.2749, 0.3541, 0.8851], ["Al", 0.223, 0.34, 0.2484], ["O", 0.6679, 0.5267, 0.8274], ["Al", 0.8105, 0.1307, 0.3865], ["Al", 0.0653, 0.6972, 0.4534], ["Al", 0.535, 0.4542, 0.8597], ["Al", 0.9882, 0.6438, 0.7143], ["O", 0.6064, 0.2026, 0.1329], ["O", 0.6718, 0.5166, 0.1945], ["O", 0.2836, 0.2905, 0.108], ["O", 0.2858, 0.1026, 0.8644], ["Al", 0.784, 0.4435, 0.7568], ["Hf", 0.258, 0.6441, 0.7931], ["O", 0.4997, 0.3832, 0.9956], ["Al", 0.4472, 0.8191, 0.735], ["Al", 0.0502, 0.5802, 0.9764], ["O", 0.8707, 0.3552, 0.8483]]}, "structure_after_r2scan": {"lattice_angstrom": [[11.245, 0.026, 0.163], [0.026, 10.775, 0.167], [0.163, 0.167, 11.136]], "sites_fractional": [["Al", 0.9646, 0.3112, 0.3025], ["O", 0.4665, 0.6147, 0.0575], ["Al", 0.592, 0.3761, 0.1243], ["O", 0.0683, 0.0352, 0.4083], ["O", 0.7431, 0.3689, 0.6256], ["O", 0.8224, 0.0022, 0.479], ["O", 0.2107, 0.5905, 0.9613], ["Al", 0.887, 0.049, 0.1061], ["O", 0.4951, 0.3648, 0.7217], ["Al", 0.2193, 0.6268, 0.2735], ["O", 0.4499, 0.5626, 0.4153], ["O", 0.8923, 0.3966, 0.1902], ["O", 0.7261, 0.7639, 0.6034], ["O", 0.8946, 0.9527, 0.9693], ["Al", 0.1111, 0.896, 0.68], ["O", 0.0586, 0.5234, 0.8126], ["O", 0.9062, 0.1267, 0.255], ["O", 0.6386, 0.1702, 0.8707], ["O", 0.2214, 0.6147, 0.4346], ["O", 0.4664, 0.9015, 0.0092], ["O", 0.7086, 0.7585, 0.9682], ["O", 0.0326, 0.4208, 0.4], ["O", 0.8511, 0.1883, 0.0305], ["O", 0.3403, 0.7198, 0.2254], ["O", 0.0908, 0.217, 0.8121], ["Al", 0.4333, 0.3993, 0.3887], ["Hf", 0.1757, 0.2267, 0.9794], ["O", 0.2374, 0.994, 0.2617], ["Al", 0.6216, 0.0664, 0.2187], ["Al", 0.6116, 0.0655, 0.7662], ["Hf", 0.3651, 0.8942, 0.1708], ["O", 0.5064, 0.9641, 0.2669], ["Al", 0.3582, 0.9606, 0.902], ["O", 0.9898, 0.9189, 0.1835], ["O", 0.9983, 0.3654, 0.6262], ["O", 0.8999, 0.7653, 0.8004], ["Al", 0.7341, 0.815, 0.1118], ["Al", 0.818, 0.5386, 0.1523], ["O", 0.74, 0.9746, 0.1542], ["O", 0.0781, 0.6934, 0.2916], ["O", 0.0556, 0.3702, 0.9979], ["Al", 0.5442, 0.7514, 0.9895], ["Al", 0.3352, 0.3883, 0.7339], ["O", 0.2702, 0.5164, 0.6505], ["Al", 0.8775, 0.4114, 0.5147], ["O", 0.0396, 0.5925, 0.5708], ["O", 0.0723, 0.9493, 0.8291], ["O", 0.1256, 0.8388, 0.514], ["Al", 0.5379, 0.1212, 0.4827], ["O", 0.4775, 0.9796, 0.7727], ["Al", 0.7698, 0.6939, 0.4605], ["O", 0.8477, 0.5727, 0.7097], ["O", 0.046, 0.7253, 0.0476], ["Al", 0.0185, 0.3595, 0.7861], ["Al", 0.5315, 0.865, 0.4009], ["Al", 0.9688, 0.9314, 0.4882], ["Al", 0.9796, 0.7566, 0.1911], ["Al", 0.2102, 0.148, 0.7282], ["Al", 0.8884, 0.3578, 0.0196], ["O", 0.7394, 0.9617, 0.7428], ["O", 0.8322, 0.7049, 0.1877], ["Al", 0.0767, 0.0697, 0.2479], ["Al", 0.9032, 0.9313, 0.805], ["Al", 0.7248, 0.9283, 0.5858], ["O", 0.6541, 0.1267, 0.3599], ["O", 0.472, 0.4182, 0.2325], ["O", 0.5249, 0.3036, 0.4755], ["O", 0.4024, 0.5382, 0.8419], ["O", 0.2252, 0.4961, 0.1887], ["O", 0.6069, 0.1493, 0.6249], ["O", 0.8089, 0.5418, 0.4483], ["O", 0.2098, 0.0191, 0.6331], ["O", 0.1201, 0.7395, 0.7291], ["O", 0.9149, 0.7799, 0.4404], ["O", 0.28, 0.3622, 0.3939], ["O", 0.7223, 0.3737, 0.0256], ["O", 0.5538, 0.7448, 0.8227], ["Al", 0.702, 0.2149, 0.9969], ["O", 0.962, 0.9432, 0.6468], ["Hf", 0.0785, 0.9083, 0.0008], ["Hf", 0.5268, 0.6183, 0.241], ["Hf", 0.1496, 0.432, 0.5316], ["O", 0.3198, 0.8196, 0.8291], ["O", 0.2527, 0.2847, 0.6447], ["Hf", 0.2516, 0.9813, 0.4485], ["Hf", 0.3391, 0.4702, 0.0256], ["O", 0.3771, 0.827, 0.4289], ["O", 0.6298, 0.7365, 0.38], ["O", 0.2526, 0.9252, 0.0337], ["O", 0.1035, 0.2386, 0.2613], ["O", 0.8593, 0.2757, 0.4259], ["O", 0.5863, 0.7716, 0.1535], ["O", 0.0752, 0.0906, 0.075], ["O", 0.5829, 0.9505, 0.5191], ["O", 0.3903, 0.7195, 0.6386], ["Al", 0.3568, 0.6689, 0.4967], ["Al", 0.5992, 0.3125, 0.6124], ["O", 0.8978, 0.5378, 0.0126], ["O", 0.3892, 0.088, 0.4566], ["Hf", 0.7323, 0.7021, 0.7883], ["O", 0.2789, 0.3565, 0.8829], ["Al", 0.2238, 0.3399, 0.2476], ["O", 0.6648, 0.521, 0.8229], ["Al", 0.8085, 0.1327, 0.3839], ["Al", 0.0626, 0.7005, 0.4541], ["Al", 0.5315, 0.4496, 0.8524], ["Al", 0.9897, 0.642, 0.7182], ["O", 0.6052, 0.2, 0.1296], ["O", 0.6668, 0.5164, 0.192], ["O", 0.2854, 0.2907, 0.1077], ["O", 0.2823, 0.1028, 0.8662], ["Al", 0.7827, 0.4355, 0.7598], ["Hf", 0.2609, 0.6458, 0.7888], ["O", 0.5006, 0.3829, 0.9937], ["Al", 0.452, 0.8235, 0.735], ["Al", 0.0528, 0.5547, 0.976], ["O", 0.8753, 0.3493, 0.8496]]}, "run_times": ["r²SCAN and HSE06 on the channel's crystal in our DFT code (8 atoms): 26 s on 16 vCPUs (Intel Xeon).", "melt and quench of the insulator on the channel with PET-MAD, 10 runs (234 atoms): 643 to 3,903 s each on 16 vCPUs (AMD EPYC, Intel Xeon).", "r²SCAN relaxation of the stack in our DFT code, 10 runs (234 atoms): 98 to 256 s each on 16 vCPUs (AMD EPYC, Intel Xeon).", "melt, quench and vibrations of the glass with PET-MAD, on its energy's gradient, 6 runs (117 atoms): 4,605 to 6,360 s each on 4 vCPUs (AMD EPYC).", "r²SCAN relaxation of the glass in our DFT code, 6 runs (117 atoms): 74 to 332 s each on 16 vCPUs (AMD EPYC).", "levels of the glass in our DFT code, once with HSE06 and twice with dielectric-dependent PBE0, 6 runs (117 atoms): 200 to 386 s each on 16 vCPUs (AMD EPYC)."]}